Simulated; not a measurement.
{"formula": "La2Pd4Al3", "space_group": "Cmce", "property": "electric field gradients and quadrupole couplings", "method": {"name": "r²SCAN", "program": "our DFT code", "known_error": "In our tests on 74 crystals, 83 quadrupole couplings of various elements lay typically 10% from the measured ones, and within 25% four times in five, though small ones can be far off."}, "notes": ["The gradients are for atoms at rest. Vzz is the tensor's principal value of largest size. A coupling is the size of eQVzz/h, for the isotope's tabulated quadrupole moment Q (Stone, IAEA, INDC(NDS)-0833, 2021). A site's number counts its element's sites in the structure's order."], "caution": "Some of these results are doubtful; see the notes after them.", "values": {"sites": {"La": {"Vzz_1e21_V_per_m2": 5.48, "asymmetry": 0.41, "isotope": "139La", "quadrupole_coupling_size_MHz": 27.3, "highest_NQR_line_MHz": 5.74}, "Pd1": {"Vzz_1e21_V_per_m2": 15.0, "asymmetry": 0.03, "isotope": "105Pd", "quadrupole_coupling_size_MHz": 239, "highest_NQR_line_MHz": 71.8}, "Pd2": {"Vzz_1e21_V_per_m2": 3.13, "asymmetry": 0.8, "isotope": "105Pd", "quadrupole_coupling_size_MHz": 49.9, "highest_NQR_line_MHz": 13.7}, "Al1": {"Vzz_1e21_V_per_m2": 2.25, "asymmetry": 0.26, "Vzz_axis": "at 86° to its shortest bond (to Pd)", "isotope": "27Al", "quadrupole_coupling_size_MHz": 7.99, "highest_NQR_line_MHz": 2.37}, "Al2": {"Vzz_1e21_V_per_m2": 1.29, "asymmetry": 0.34, "Vzz_axis": "towards a neighbouring Al", "isotope": "27Al", "quadrupole_coupling_size_MHz": 4.56, "highest_NQR_line_MHz": 1.34}}}, "structure": {"cell": {"a": 5.771, "b": 16.048, "c": 7.498}, "sites": [["La", "8f", 0, 0.1072, 0.4175], ["Pd", "8e", 0.25, 0.432, 0.25], ["Pd", "8f", 0, 0.1826, 0.0172], ["Al", "4a", 0, 0, 0], ["Al", "8e", 0.25, 0.2694, 0.25]], "relaxed_in": "r²SCAN", "starting_structure": "a calculated one from the Alexandria database"}, "ground_state": {"method": "r²SCAN", "program": "our DFT code", "energy_above_hull_meV_per_atom": 30, "magnetic_order": "none"}, "notes_on_the_results": {"notes": ["By Löwdin's projections, Al1's p orbital along the axis of Vzz holds 0.72 electrons, and the two across it 0.81 each on average; Al2's p orbital along the axis of Vzz holds 0.68 electrons, and the two across it 0.77 each on average. These counts move charge from anions to cations, so they compare only between sites with like neighbours, and to about 0.03 electron. In our tests an imbalance of under 0.2 electron followed the gradient poorly.", "The gradient at Pd1 and Pd2 is what is left of large parts that cancel. In our repeats of gradients over 0.3 × 10²¹ V/m² that passed our other checks, our DFT code's and VASP's sizes differed by over a quarter at 3 of 36 sites of Pd and 12 of 55 of Pt.", "At La, Pd1 and Pd2, a coarser mesh of k-points may change the gradient by up to a quarter, or by 0.04 × 10²¹ V/m² where it is small."]}, "run_times": {"this_property": ["Our DFT code, r²SCAN single point with electric field gradients, 2 runs (18 atoms): 12 s (270 k-points) and 28 s (576 k-points) on 16 vCPUs (AMD EPYC).", "Our DFT code, r²SCAN single point (18 atoms, 270 k-points): 31 s on 16 vCPUs (AMD EPYC).", "Together these used 19 vCPU-minutes."]}}